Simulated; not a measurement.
{"material": "amorphous SiO₂ on SiGe₃", "family": "amorphous insulators on silicon, germanium and other cubic channels", "design": {"channel": "SiGe3", "host": "Si", "guest": "Si", "share": 0.5, "nitrogen": 0}, "what": "one periodic stack of amorphous SiO₂ and SiGe₃(001), with two interfaces", "formula": "Ge64O108Si70", "method": "A stack is periodic, with two abrupt interfaces on SiGe₃(001), and has no native oxide, interlayer, hydrogen or fixed charge. The insulator has just enough extra anions to take the electrons of the faces' cut bonds. The channel is an unstrained, ordered cell of eight atoms, and not a random alloy. The insulator was melted and quenched between the faces by the learned potential PET-MAD, with every mass set to 25 u, under restraints that keep the channel whole, its back bonds free of anions, the anions apart and the film unpolarised. Then r²SCAN relaxed it for up to about eight steps at one k-point, with the channel's inner planes held, and lined up the two sides by the potentials at their atoms. The insulator's edges are medians over 6 cells of the glass alone, which PET-MAD quenched and r²SCAN relaxed. They are from PBE0 with 1/ε∞ of exact exchange, in one snapshot of PET-MAD's zero-point and 300 K vibrations. The channel's edges are HSE06's at r²SCAN's lattice, with the valence edge raised as spin–orbit coupling raises r²SCAN's. The code is our DFT code, but for the channel's lattice and spin–orbit shift and the glass's ε∞, which are VASP's.", "check_against_measurements": {"summary": "This method failed its check, against internal photoemission from one group on 12 channels and photoemission from seven groups on silicon. Between channels, a change in the insulator's conduction edge over the channel's valence edge was 0.68 eV off (root mean square), where 0.5 was allowed and predicting no change gives 0.70. A change of insulator was 0.69 eV off for electrons, against 0.64, and 0.87 for holes, against 0.92. Without silica, both were about twice as far off as predicting no change. Against internal photoemission, the conduction edges of insulators other than silica lay 0.5 eV too low on silicon, on average, and 0.5 eV too high on germanium. Barriers for holes were 0.7 eV too high on average, and Al₂O₃'s and HfO₂'s on silicon 0.9 to 2.3 eV too high. Nine of the alloy channels weren't compared, SiGe among them. The channel's gap, which the barrier for electrons subtracts, is unchecked, as are the density, the permittivity and the bonds.", "properties": {}}, "caveats": ["The potential feels no long-range field, and it sets where the ions near the interface end up, and so the interface's dipole. Melting eight pairs again in r²SCAN moved their mean barriers by up to 0.7 eV, and the standard errors leave that out.", "A stack has a gap if r²SCAN gives it over 0.3 eV at its one k-point. The others are averaged in, and the mean is unsound if they are the majority.", "By our own rule, a cell is partly crystallised if its cations' strongest Bragg peak is over half a perfect crystal's. Glassy ones have 0.15 to 0.4 of it, and some lie between.", "The hybrid's gaps of these glasses can miss those of real films by about 2 eV either way. Silica's is 9.9 eV against a measured 8.9 (Afanas'ev and Stesmans, 2000)."], "this_stack": {"electron_barrier_ev": 3.425, "hole_barrier_ev": 5.587, "r2scan_gap_at_one_k_point_ev": 1.141}, "mean_of_all_stacks": {"electron_barrier_ev": 3.938, "hole_barrier_ev": 5.075, "percent_with_a_gap": 80.0}, "partly_crystallised": false, "strongest_bragg_peak_of_the_cations": 0.173, "mean_atom_of_the_channel_faces": {"bonds_to_insulator_anions": 2.062, "bonds_to_insulator_cations": 0.0, "bonds_along_the_face": 0.0, "share_with_under_four_bonds": 0.0}, "largest_force_left_ev_angstrom": 0.167, "quench_ps": 13.8, "structure_from_learned_potential": {"lattice_angstrom": [[11.229, 0.0, 0.0], [0.0, 11.229, 0.0], [0.0, 0.0, 32.928]], "sites_fractional": [["Ge", 0.9972, 0.9899, 0.437], ["Ge", 0.279, 0.2759, 0.4227], ["Ge", 0.9817, 0.4806, 0.4243], ["Ge", 0.2538, 0.7657, 0.4225], ["Ge", 0.4737, 0.9732, 0.4295], ["Ge", 0.775, 0.2547, 0.4119], ["Ge", 0.4924, 0.4769, 0.4249], ["Ge", 0.7926, 0.746, 0.4339], ["Ge", 0.3743, 0.1166, 0.3835], ["Ge", 0.376, 0.6215, 0.3848], ["Ge", 0.9004, 0.1148, 0.3799], ["Ge", 0.8696, 0.6146, 0.3809], ["Si", 0.1367, 0.3874, 0.3832], ["Si", 0.1169, 0.8803, 0.3834], ["Si", 0.628, 0.3747, 0.3798], ["Si", 0.6423, 0.8765, 0.3924], ["Si", 0.244, 0.9984, 0.3417], ["Si", 0.2538, 0.505, 0.3406], ["Si", 0.7537, 0.997, 0.3437], ["Si", 0.7452, 0.4977, 0.339], ["Ge", 0.0134, 0.258, 0.341], ["Ge", 0.9988, 0.7494, 0.3419], ["Ge", 0.4999, 0.2461, 0.3413], ["Ge", 0.5105, 0.7538, 0.3458], ["Ge", 0.1264, 0.1236, 0.2984], ["Ge", 0.3736, 0.3764, 0.2984], ["Ge", 0.1264, 0.6236, 0.2984], ["Ge", 0.3736, 0.8764, 0.2984], ["Ge", 0.6264, 0.1236, 0.2984], ["Ge", 0.8736, 0.3764, 0.2984], ["Ge", 0.6264, 0.6236, 0.2984], ["Ge", 0.8736, 0.8764, 0.2984], ["Ge", 0.0014, 0.9986, 0.2548], ["Ge", 0.2486, 0.2514, 0.2548], ["Ge", 0.0014, 0.4986, 0.2548], ["Ge", 0.2486, 0.7514, 0.2548], ["Ge", 0.5014, 0.9986, 0.2548], ["Ge", 0.7486, 0.2514, 0.2548], ["Ge", 0.5014, 0.4986, 0.2548], ["Ge", 0.7486, 0.7514, 0.2548], ["Ge", 0.3736, 0.1236, 0.2122], ["Ge", 0.3736, 0.6236, 0.2122], ["Ge", 0.8736, 0.1236, 0.2122], ["Ge", 0.8736, 0.6236, 0.2122], ["Si", 0.1264, 0.3764, 0.2122], ["Si", 0.1264, 0.8764, 0.2122], ["Si", 0.6264, 0.3764, 0.2122], ["Si", 0.6264, 0.8764, 0.2122], ["Si", 0.2486, 0.9986, 0.1705], ["Si", 0.2486, 0.4986, 0.1705], ["Si", 0.7486, 0.9986, 0.1705], ["Si", 0.7486, 0.4986, 0.1705], ["Ge", 0.0014, 0.2514, 0.1705], ["Ge", 0.0014, 0.7514, 0.1705], ["Ge", 0.5014, 0.2514, 0.1705], ["Ge", 0.5014, 0.7514, 0.1705], ["Ge", 0.1264, 0.1236, 0.1279], ["Ge", 0.3736, 0.3764, 0.1279], ["Ge", 0.1264, 0.6236, 0.1279], ["Ge", 0.3736, 0.8764, 0.1279], ["Ge", 0.6264, 0.1236, 0.1279], ["Ge", 0.8736, 0.3764, 0.1279], ["Ge", 0.6264, 0.6236, 0.1279], ["Ge", 0.8736, 0.8764, 0.1279], ["Ge", 0.9922, 0.0077, 0.0838], ["Ge", 0.2504, 0.2533, 0.0834], ["Ge", 0.9952, 0.5028, 0.0833], ["Ge", 0.2461, 0.7585, 0.0848], ["Ge", 0.4982, 0.9987, 0.08], ["Ge", 0.757, 0.2469, 0.0846], ["Ge", 0.4968, 0.5009, 0.0862], ["Ge", 0.7435, 0.7602, 0.0811], ["Ge", 0.3631, 0.1227, 0.037], ["Ge", 0.3628, 0.6209, 0.045], ["Ge", 0.8574, 0.1134, 0.036], ["Ge", 0.8642, 0.6265, 0.0395], ["Si", 0.1279, 0.3834, 0.0426], ["Si", 0.1237, 0.889, 0.0437], ["Si", 0.6335, 0.3828, 0.0489], ["Si", 0.6257, 0.885, 0.0319], ["Si", 0.2085, 0.0231, 0.9953], ["Si", 0.2116, 0.5373, 0.0016], ["Si", 0.6847, 0.0324, 0.9768], ["Si", 0.7207, 0.5128, 0.0009], ["Ge", 0.0175, 0.2411, 0.0033], ["Ge", 0.0099, 0.7513, 0.0037], ["Ge", 0.5166, 0.255, 0.0078], ["Ge", 0.5047, 0.715, 0.9997], ["O", 0.3887, 0.4778, 0.7377], ["O", 0.1655, 0.4269, 0.6172], ["Si", 0.8172, 0.8538, 0.7147], ["O", 0.6203, 0.8151, 0.6074], ["Si", 0.2713, 0.9699, 0.9075], ["O", 0.9048, 0.4667, 0.8954], ["O", 0.3234, 0.2556, 0.7259], ["Si", 0.5327, 0.0059, 0.5229], ["O", 0.5995, 0.3254, 0.8945], ["O", 0.2632, 0.048, 0.7049], ["O", 0.8617, 0.6532, 0.843], ["Si", 0.572, 0.63, 0.89], ["O", 0.3125, 0.3622, 0.7989], ["O", 0.1739, 0.7252, 0.467], ["O", 0.9597, 0.8395, 0.961], ["O", 0.947, 0.7858, 0.4501], ["O", 0.0086, 0.596, 0.6619], ["Si", 0.5906, 0.7614, 0.7279], ["O", 0.7334, 0.8931, 0.6758], ["O", 0.184, 0.2328, 0.6616], ["Si", 0.6076, 0.3792, 0.7861], ["O", 0.4791, 0.1734, 0.85], ["Si", 0.0188, 0.2889, 0.5525], ["O", 0.7132, 0.4665, 0.772], ["O", 0.9911, 0.8419, 0.8806], ["Si", 0.9939, 0.9058, 0.7706], ["O", 0.7772, 0.4412, 0.9621], ["O", 0.3733, 0.8546, 0.4393], ["O", 0.2789, 0.0327, 0.6051], ["Si", 0.449, 0.8321, 0.8534], ["O", 0.2367, 0.2067, 0.8491], ["O", 0.585, 0.3674, 0.604], ["Si", 0.498, 0.7986, 0.582], ["O", 0.9677, 0.784, 0.611], ["O", 0.3694, 0.3241, 0.8986], ["O", 0.1213, 0.1321, 0.9821], ["O", 0.5693, 0.9046, 0.8654], ["O", 0.3918, 0.3686, 0.4437], ["O", 0.3039, 0.5891, 0.8102], ["O", 0.9752, 0.7666, 0.7819], ["O", 0.8339, 0.2616, 0.9116], ["Si", 0.4203, 0.8243, 0.7618], ["O", 0.8555, 0.9871, 0.4642], ["Si", 0.847, 0.4575, 0.7566], ["Si", 0.6876, 0.5493, 0.4934], ["O", 0.5115, 0.8718, 0.5397], ["O", 0.6742, 0.0278, 0.514], ["Si", 0.9006, 0.8111, 0.9174], ["Si", 0.0396, 0.3137, 0.7528], ["O", 0.9392, 0.5352, 0.7836], ["Si", 0.1587, 0.1349, 0.4993], ["O", 0.4025, 0.7111, 0.9545], ["O", 0.017, 0.7558, 0.5262], ["O", 0.8954, 0.3201, 0.7564], ["Si", 0.3439, 0.6019, 0.9306], ["O", 0.829, 0.2014, 0.4945], ["O", 0.1747, 0.8249, 0.5822], ["O", 0.265, 0.5631, 0.556], ["Si", 0.3798, 0.4855, 0.7873], ["Si", 0.9256, 0.7113, 0.6515], ["O", 0.8598, 0.6737, 0.9209], ["Si", 0.7888, 0.3237, 0.5151], ["O", 0.8866, 0.3461, 0.5499], ["O", 0.1791, 0.4386, 0.8576], ["O", 0.0944, 0.1947, 0.7327], ["O", 0.5788, 0.7212, 0.6807], ["O", 0.2601, 0.1298, 0.5347], ["O", 0.661, 0.2834, 0.818], ["Si", 0.1499, 0.4965, 0.5744], ["O", 0.6563, 0.3008, 0.5331], ["O", 0.994, 0.3428, 0.9611], ["O", 0.2025, 0.2283, 0.4655], ["O", 0.7306, 0.7608, 0.7401], ["O", 0.4748, 0.5289, 0.9119], ["O", 0.3734, 0.2498, 0.6012], ["Si", 0.2136, 0.914, 0.7089], ["O", 0.4598, 0.441, 0.5426], ["O", 0.6683, 0.5303, 0.5424], ["Si", 0.6398, 0.8762, 0.9073], ["O", 0.8553, 0.5026, 0.71], ["O", 0.1092, 0.397, 0.5419], ["Si", 0.8198, 0.1222, 0.9039], ["Si", 0.3986, 0.5431, 0.571], ["Si", 0.2584, 0.8925, 0.6159], ["Si", 0.9824, 0.4769, 0.6882], ["Si", 0.9689, 0.6513, 0.8103], ["O", 0.7819, 0.8825, 0.902], ["O", 0.2041, 0.87, 0.6615], ["O", 0.4001, 0.862, 0.8086], ["Si", 0.3452, 0.1279, 0.5752], ["O", 0.0395, 0.1837, 0.5207], ["O", 0.1175, 0.6398, 0.9871], ["O", 0.8024, 0.062, 0.9486], ["O", 0.0929, 0.6449, 0.8352], ["O", 0.4655, 0.3407, 0.6723], ["O", 0.2428, 0.9441, 0.9551], ["O", 0.4925, 0.6948, 0.7577], ["Si", 0.4879, 0.375, 0.9195], ["O", 0.0049, 0.5634, 0.471], ["O", 0.0759, 0.4305, 0.724], ["O", 0.9304, 0.7908, 0.6927], ["O", 0.6836, 0.1452, 0.4412], ["O", 0.0209, 0.9755, 0.8129], ["O", 0.7481, 0.6747, 0.4802], ["O", 0.7744, 0.4353, 0.4834], ["O", 0.0837, 0.3153, 0.7993], ["Si", 0.4513, 0.3551, 0.6241], ["Si", 0.5946, 0.4096, 0.557], ["O", 0.3478, 0.0919, 0.9082], ["Si", 0.0559, 0.7452, 0.5741], ["O", 0.488, 0.3571, 0.9669], ["O", 0.3481, 0.8646, 0.8865], ["O", 0.9786, 0.3621, 0.6584], ["Si", 0.0947, 0.3116, 0.6348], ["O", 0.5645, 0.5377, 0.4677], ["O", 0.5283, 0.8932, 0.7376], ["O", 0.057, 0.6023, 0.5799], ["Si", 0.0251, 0.9723, 0.8623], ["O", 0.267, 0.6303, 0.8905], ["O", 0.701, 0.1179, 0.8749], ["O", 0.3009, 0.8289, 0.7353], ["O", 0.7852, 0.6833, 0.6431], ["O", 0.598, 0.9595, 0.9443], ["Si", 0.8802, 0.3781, 0.934], ["O", 0.3902, 0.8362, 0.6117], ["O", 0.1573, 0.994, 0.8794], ["O", 0.5111, 0.4681, 0.8073], ["O", 0.4699, 0.031, 0.4794], ["O", 0.6113, 0.7379, 0.9191], ["O", 0.2813, 0.5031, 0.9587], ["O", 0.0956, 0.921, 0.7365], ["O", 0.476, 0.0904, 0.5578], ["O", 0.6203, 0.1583, 0.9841], ["Si", 0.4312, 0.3476, 0.7198], ["Si", 0.6128, 0.2224, 0.8591], ["O", 0.8712, 0.9473, 0.7474], ["O", 0.4746, 0.6629, 0.5687], ["O", 0.3943, 0.4865, 0.6163], ["Si", 0.6782, 0.7785, 0.6501], ["Si", 0.2109, 0.5763, 0.8486], ["O", 0.4887, 0.691, 0.8559], ["Si", 0.1999, 0.3289, 0.8264], ["Si", 0.3575, 0.1967, 0.8754], ["Si", 0.8298, 0.5839, 0.8841], ["O", 0.9039, 0.3426, 0.4287], ["O", 0.0463, 0.2345, 0.5969], ["O", 0.935, 0.0718, 0.8803], ["O", 0.5467, 0.3126, 0.7475], ["Si", 0.2161, 0.1825, 0.7062], ["O", 0.6133, 0.6004, 0.9861], ["O", 0.6874, 0.5541, 0.8792], ["Si", 0.7579, 0.0854, 0.4792], ["Si", 0.0358, 0.7043, 0.4802], ["O", 0.1121, 0.0159, 0.4743]]}, "structure_after_r2scan": {"lattice_angstrom": [[11.229, 0.0, 0.0], [0.0, 11.229, 0.0], [0.0, 0.0, 32.928]], "sites_fractional": [["Ge", 0.0018, 0.998, 0.4325], ["Ge", 0.2791, 0.2743, 0.4232], ["Ge", 0.9817, 0.4717, 0.4244], ["Ge", 0.2526, 0.7605, 0.4227], ["Ge", 0.4705, 0.9651, 0.429], ["Ge", 0.7758, 0.253, 0.4116], ["Ge", 0.4909, 0.4757, 0.4238], ["Ge", 0.7899, 0.7364, 0.434], ["Ge", 0.3715, 0.1124, 0.3847], ["Ge", 0.3743, 0.6196, 0.3844], ["Ge", 0.9, 0.1178, 0.3778], ["Ge", 0.868, 0.6073, 0.3813], ["Si", 0.1384, 0.3844, 0.3833], ["Si", 0.1156, 0.8746, 0.384], ["Si", 0.6278, 0.3731, 0.3804], ["Si", 0.6425, 0.8737, 0.393], ["Si", 0.2417, 0.9961, 0.3417], ["Si", 0.253, 0.5034, 0.34], ["Si", 0.7534, 0.9957, 0.3433], ["Si", 0.7436, 0.4947, 0.3385], ["Ge", 0.0148, 0.2598, 0.3399], ["Ge", 0.9961, 0.746, 0.3417], ["Ge", 0.4982, 0.2442, 0.3417], ["Ge", 0.5101, 0.7529, 0.3455], ["Ge", 0.1264, 0.1236, 0.2984], ["Ge", 0.3736, 0.3764, 0.2984], ["Ge", 0.1264, 0.6236, 0.2984], ["Ge", 0.3736, 0.8764, 0.2984], ["Ge", 0.6264, 0.1236, 0.2984], ["Ge", 0.8736, 0.3764, 0.2984], ["Ge", 0.6264, 0.6236, 0.2984], ["Ge", 0.8736, 0.8764, 0.2984], ["Ge", 0.0014, 0.9986, 0.2548], ["Ge", 0.2486, 0.2514, 0.2548], ["Ge", 0.0014, 0.4986, 0.2548], ["Ge", 0.2486, 0.7514, 0.2548], ["Ge", 0.5014, 0.9986, 0.2548], ["Ge", 0.7486, 0.2514, 0.2548], ["Ge", 0.5014, 0.4986, 0.2548], ["Ge", 0.7486, 0.7514, 0.2548], ["Ge", 0.3736, 0.1236, 0.2122], ["Ge", 0.3736, 0.6236, 0.2122], ["Ge", 0.8736, 0.1236, 0.2122], ["Ge", 0.8736, 0.6236, 0.2122], ["Si", 0.1264, 0.3764, 0.2122], ["Si", 0.1264, 0.8764, 0.2122], ["Si", 0.6264, 0.3764, 0.2122], ["Si", 0.6264, 0.8764, 0.2122], ["Si", 0.2486, 0.9986, 0.1705], ["Si", 0.2486, 0.4986, 0.1705], ["Si", 0.7486, 0.9986, 0.1705], ["Si", 0.7486, 0.4986, 0.1705], ["Ge", 0.0014, 0.2514, 0.1705], ["Ge", 0.0014, 0.7514, 0.1705], ["Ge", 0.5014, 0.2514, 0.1705], ["Ge", 0.5014, 0.7514, 0.1705], ["Ge", 0.1264, 0.1236, 0.1279], ["Ge", 0.3736, 0.3764, 0.1279], ["Ge", 0.1264, 0.6236, 0.1279], ["Ge", 0.3736, 0.8764, 0.1279], ["Ge", 0.6264, 0.1236, 0.1279], ["Ge", 0.8736, 0.3764, 0.1279], ["Ge", 0.6264, 0.6236, 0.1279], ["Ge", 0.8736, 0.8764, 0.1279], ["Ge", 0.9919, 0.0067, 0.0839], ["Ge", 0.2512, 0.2509, 0.0837], ["Ge", 0.9961, 0.5005, 0.0839], ["Ge", 0.2468, 0.7564, 0.0851], ["Ge", 0.4981, 0.9968, 0.0804], ["Ge", 0.7576, 0.2449, 0.0852], ["Ge", 0.4971, 0.4995, 0.0866], ["Ge", 0.7447, 0.7559, 0.0814], ["Ge", 0.3597, 0.1166, 0.0366], ["Ge", 0.3592, 0.6148, 0.045], ["Ge", 0.8534, 0.1087, 0.0357], ["Ge", 0.8617, 0.6179, 0.0393], ["Si", 0.1251, 0.377, 0.0432], ["Si", 0.1198, 0.8825, 0.0441], ["Si", 0.6298, 0.3755, 0.0493], ["Si", 0.6238, 0.879, 0.0329], ["Si", 0.2025, 0.0157, 0.9961], ["Si", 0.2081, 0.5292, 0.0026], ["Si", 0.6822, 0.0218, 0.9792], ["Si", 0.7158, 0.5035, 0.0014], ["Ge", 0.0131, 0.2352, 0.0048], ["Ge", 0.0069, 0.7433, 0.0046], ["Ge", 0.5152, 0.2458, 0.0085], ["Ge", 0.5009, 0.7076, 0.0], ["O", 0.3867, 0.4663, 0.7375], ["O", 0.1619, 0.4108, 0.6156], ["Si", 0.8185, 0.8396, 0.7132], ["O", 0.6188, 0.7984, 0.6066], ["Si", 0.2629, 0.959, 0.908], ["O", 0.8972, 0.452, 0.8953], ["O", 0.3156, 0.2489, 0.723], ["Si", 0.5335, 0.9942, 0.5212], ["O", 0.5948, 0.3153, 0.8947], ["O", 0.2614, 0.0363, 0.705], ["O", 0.8589, 0.6367, 0.8424], ["Si", 0.5661, 0.6197, 0.8902], ["O", 0.3152, 0.3476, 0.799], ["O", 0.1703, 0.7173, 0.4665], ["O", 0.9541, 0.8265, 0.961], ["O", 0.9425, 0.771, 0.4496], ["O", 0.0064, 0.5818, 0.6611], ["Si", 0.5923, 0.7484, 0.7276], ["O", 0.7333, 0.8779, 0.6747], ["O", 0.1754, 0.2143, 0.6589], ["Si", 0.6047, 0.3641, 0.7857], ["O", 0.4737, 0.1613, 0.8513], ["Si", 0.0108, 0.2785, 0.55], ["O", 0.7126, 0.4485, 0.7717], ["O", 0.9841, 0.8287, 0.8804], ["Si", 0.9927, 0.8917, 0.7701], ["O", 0.7707, 0.4322, 0.9623], ["O", 0.3751, 0.8439, 0.4405], ["O", 0.2799, 0.0196, 0.6035], ["Si", 0.4429, 0.8223, 0.8538], ["O", 0.2333, 0.1947, 0.8493], ["O", 0.5834, 0.357, 0.603], ["Si", 0.4969, 0.7855, 0.5805], ["O", 0.9644, 0.7713, 0.61], ["O", 0.3648, 0.3116, 0.9003], ["O", 0.1153, 0.1246, 0.983], ["O", 0.5612, 0.8949, 0.8674], ["O", 0.3959, 0.3636, 0.4428], ["O", 0.3029, 0.5748, 0.8102], ["O", 0.9697, 0.7535, 0.7819], ["O", 0.8304, 0.2473, 0.9141], ["Si", 0.4227, 0.8129, 0.7615], ["O", 0.8642, 0.9832, 0.4619], ["Si", 0.8458, 0.4424, 0.7557], ["Si", 0.6809, 0.5411, 0.4926], ["O", 0.5128, 0.8604, 0.539], ["O", 0.6748, 0.0109, 0.5102], ["Si", 0.8944, 0.7977, 0.9175], ["Si", 0.0388, 0.2997, 0.751], ["O", 0.9376, 0.5215, 0.7825], ["Si", 0.1612, 0.137, 0.4975], ["O", 0.3966, 0.6998, 0.9545], ["O", 0.0156, 0.744, 0.5257], ["O", 0.8952, 0.3055, 0.7558], ["Si", 0.3385, 0.5904, 0.9308], ["O", 0.8248, 0.1901, 0.4943], ["O", 0.1728, 0.8116, 0.5823], ["O", 0.2611, 0.5498, 0.5551], ["Si", 0.3795, 0.4723, 0.787], ["Si", 0.9244, 0.6971, 0.6501], ["O", 0.8553, 0.6598, 0.9206], ["Si", 0.781, 0.3132, 0.513], ["O", 0.8798, 0.3383, 0.5475], ["O", 0.1762, 0.4248, 0.8564], ["O", 0.0904, 0.1799, 0.7307], ["O", 0.5782, 0.7079, 0.6805], ["O", 0.2584, 0.1228, 0.5342], ["O", 0.6552, 0.2686, 0.8182], ["Si", 0.1457, 0.4834, 0.5732], ["O", 0.65, 0.2876, 0.5318], ["O", 0.9884, 0.3372, 0.9624], ["O", 0.2065, 0.2439, 0.4691], ["O", 0.7328, 0.747, 0.7391], ["O", 0.4695, 0.5177, 0.9122], ["O", 0.3737, 0.2361, 0.601], ["Si", 0.2145, 0.9012, 0.7084], ["O", 0.4555, 0.4274, 0.542], ["O", 0.6649, 0.5177, 0.5418], ["Si", 0.6333, 0.865, 0.9089], ["O", 0.8528, 0.4868, 0.709], ["O", 0.1024, 0.3863, 0.5407], ["Si", 0.814, 0.109, 0.9052], ["Si", 0.3947, 0.5305, 0.5698], ["Si", 0.2585, 0.8801, 0.6148], ["Si", 0.9793, 0.4622, 0.6867], ["Si", 0.9658, 0.6369, 0.8097], ["O", 0.7752, 0.8685, 0.9025], ["O", 0.2051, 0.8588, 0.6609], ["O", 0.3998, 0.8509, 0.8082], ["Si", 0.3461, 0.1161, 0.5738], ["O", 0.037, 0.1738, 0.5186], ["O", 0.1155, 0.6328, 0.9878], ["O", 0.7986, 0.0465, 0.9495], ["O", 0.0905, 0.6317, 0.8342], ["O", 0.4656, 0.3308, 0.6716], ["O", 0.2351, 0.9348, 0.9557], ["O", 0.4941, 0.6827, 0.7577], ["Si", 0.484, 0.3644, 0.9203], ["O", 0.0039, 0.5516, 0.4717], ["O", 0.0739, 0.4164, 0.7223], ["O", 0.9317, 0.777, 0.6913], ["O", 0.686, 0.1375, 0.4393], ["O", 0.0158, 0.9619, 0.8127], ["O", 0.7455, 0.6649, 0.4805], ["O", 0.7614, 0.4234, 0.4811], ["O", 0.0862, 0.3016, 0.797], ["Si", 0.4502, 0.3436, 0.6231], ["Si", 0.5909, 0.3972, 0.5558], ["O", 0.3403, 0.0802, 0.909], ["Si", 0.0538, 0.7329, 0.5731], ["O", 0.4869, 0.3498, 0.9677], ["O", 0.3382, 0.8541, 0.8858], ["O", 0.974, 0.3477, 0.657], ["Si", 0.088, 0.2965, 0.6323], ["O", 0.5559, 0.5371, 0.4682], ["O", 0.5322, 0.8808, 0.7379], ["O", 0.0551, 0.5905, 0.5802], ["Si", 0.0174, 0.9593, 0.8622], ["O", 0.2619, 0.6157, 0.8904], ["O", 0.6946, 0.1069, 0.8765], ["O", 0.3053, 0.8181, 0.7341], ["O", 0.7838, 0.6674, 0.6429], ["O", 0.5948, 0.9476, 0.9463], ["Si", 0.8743, 0.3671, 0.9349], ["O", 0.39, 0.8231, 0.6108], ["O", 0.1484, 0.9836, 0.8801], ["O", 0.5111, 0.4563, 0.8068], ["O", 0.4662, 0.0239, 0.4791], ["O", 0.6045, 0.7261, 0.9201], ["O", 0.2757, 0.493, 0.9595], ["O", 0.0986, 0.9031, 0.7374], ["O", 0.477, 0.078, 0.5567], ["O", 0.6164, 0.1492, 0.9835], ["Si", 0.4277, 0.3368, 0.7186], ["Si", 0.6075, 0.2106, 0.8599], ["O", 0.8726, 0.9341, 0.7456], ["O", 0.4711, 0.6502, 0.5674], ["O", 0.3914, 0.4743, 0.6153], ["Si", 0.6767, 0.7631, 0.6492], ["Si", 0.2081, 0.5626, 0.848], ["O", 0.4826, 0.6812, 0.8564], ["Si", 0.1997, 0.3155, 0.8253], ["Si", 0.3522, 0.1853, 0.8765], ["Si", 0.8243, 0.5704, 0.8838], ["O", 0.9068, 0.3329, 0.4314], ["O", 0.0351, 0.2227, 0.5946], ["O", 0.9267, 0.0581, 0.8801], ["O", 0.5408, 0.2987, 0.7472], ["Si", 0.2115, 0.1697, 0.7038], ["O", 0.6096, 0.5928, 0.9871], ["O", 0.6813, 0.5443, 0.879], ["Si", 0.7597, 0.0741, 0.4766], ["Si", 0.0322, 0.6937, 0.4791], ["O", 0.1228, 0.0252, 0.4679]]}, "definitions": "The barrier for holes is the channel's valence edge less the insulator's, and that for electrons is the insulator's conduction edge less the channel's. By our own rule, the glass's valence edge passes over one filled level for every 20 anions, which in oxides usually puts it 0.2 to 0.7 eV under the highest, and with nitrogen can put it further. Its conduction edge passes over up to as many empty levels that are spread over fewer than ten atoms.", "run_times": ["r²SCAN and HSE06 on the channel's crystal in our DFT code (8 atoms): 227 s on 16 vCPUs (AMD EPYC).", "melt, quench and vibrations of the glass with PET-MAD, 6 runs (117 atoms): 2,438 to 2,602 s each on 4 vCPUs (AMD EPYC).", "r²SCAN relaxation of the glass in our DFT code, 6 runs (117 atoms): 114 to 294 s each on 16 vCPUs (AMD EPYC, Intel Xeon).", "levels of the glass in our DFT code, once with HSE06 and twice with dielectric-dependent PBE0, 6 runs (117 atoms): 205 to 374 s each on 16 vCPUs (AMD EPYC, Intel Xeon).", "melt and quench of the insulator on the channel with PET-MAD, 10 runs (242 atoms): 993 to 1,383 s each on 16 vCPUs (AMD EPYC).", "r²SCAN relaxation of the stack in our DFT code, 10 runs (242 atoms): 190 to 1,127 s each on 16 vCPUs (AMD EPYC, Intel Xeon)."]}